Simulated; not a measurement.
{"formula": "Cs3PbHg2Cl9", "space_group": "P-3m1", "property": "Bader charges", "method": {"name": "r²SCAN+rVV10, with Bader's analysis of the density", "program": "our DFT code", "known_error": "In our tests on over 100 crystals, our DFT code's and VASP's mean charges of an element differed by 0.01 e in the median, and by about 0.3 e at most, in perchlorates, where our DFT code's match a calculation with all the electrons."}, "notes": ["Sites are numbered by element in the order of the structure's list, and are given only where an element's atoms differ by 0.05 e or more.", "A Bader charge is not an oxidation state: in a salt it's usually smaller, and in an alloy it also counts how the atoms share the space.", "Our own script averages the atoms' charges, and gives any maximum of the density on a bond between two like atoms of a non-metal or metalloid to those atoms.", "The values leave out spin–orbit coupling."], "caution": "The crystal's structure or ground state is in some doubt; see the notes after the results.", "structure": {"cell": {"a": 7.611, "c": 9.339}, "sites": [["Cs", "1a", 0, 0, 0], ["Cs", "2d", "1/3", "2/3", 0.3282], ["Pb", "1b", 0, 0, 0.5], ["Hg", "2d", "1/3", "2/3", 0.8422], ["Cl", "3e", 0.5, 0, 0], ["Cl", "6i", 0.1718, 0.8282, 0.6749]], "relaxed_in": "r²SCAN+rVV10", "starting_structure": "a calculated one from the Alexandria database"}, "values": {"mean_charges_e": {"Cs": 0.89, "Pb": 1.32, "Hg": 0.95, "Cl": -0.65}, "charges_of_unlike_sites_e": {"Cl1": -0.62, "Cl2": -0.67}, "mean_basin_volumes_Å3": {"Cs": 39.7, "Pb": 22.1, "Hg": 19.1, "Cl": 32.1}}, "ground_state": {"method": "r²SCAN+rVV10", "program": "our DFT code", "energy_above_hull_meV_per_atom": 7, "magnetic_order": "none"}, "notes_on_the_results": {"notes": ["The remaining notes are on the crystal's structure and ground state.", "Spin–orbit coupling narrows the gap in r²SCAN+rVV10 little, if at all. In our tests on such compounds of Pb, Bi or Po, that gap was typically 20 to 30% narrower than HSE06's, which may itself be too wide."]}, "run_times": {"this_property": ["Our DFT code, r²SCAN+rVV10 single point with Bader charges (15 atoms, 100 k-points): 52 s on 4 vCPUs (Intel Xeon)."]}}